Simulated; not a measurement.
{"formula": "Li5MoO5", "space_group": "C2/m", "property": "effective masses", "method": {"name": "r²SCAN+U without spin–orbit coupling or phonons, as the bare bands' conductivity masses, averaged over each edge's carriers at 300 K", "program": "The DFT code and BoltzTraP2 26.3.1"}, "notes": ["A carrier's mass is the harmonic mean over directions.", "The distance to the next band is the least at one k-point, among the states within 0.1 eV of the edge.", "The moments are held in their order, which a real crystal may have lost at 300 K. Another order, even of nearly the same energy, can halve or double a heavy mass.", "Values are capped at 50 mₑ. A heavier mass is only rough, and the interpolation's noise can make it far too light.", "These masses can depend strongly on the U, and with the same U two codes differed by a quarter in one of our tests. Real carriers in such a crystal may hop as small polarons, which are left out.", "The remaining notes are on the crystal's structure and ground state.", "The gap in r²SCAN+U may be too narrow, but a U on Mo or W can also open a gap in a crystal that is really a metal.", "r²SCAN+U can choose the wrong magnetic order, or give one to a crystal that really has none.", "A U can give moments to a compound with one d electron that really has none, as it does the metal SrVO₃, and VO₂, whose ions really pair."], "caution": "Some of these results are doubtful; see the notes after them.", "structure": {"cell": {"a": 9.67, "b": 4.002, "c": 5.769, "beta": 110.9}, "sites": [["Li", "2a", 0, 0, 0], ["Li", "4i", 0.2892, 0, 0.1659], ["Li", "4i", 0.3148, 0, 0.6341], ["Mo", "2c", 0, 0, 0.5], ["O", "2d", 0, 0.5, 0.5], ["O", "4i", 0.1455, 0, 0.3217], ["O", "4i", 0.1575, 0, 0.8127]], "relaxed_in": "r²SCAN+U (U = 2.7 eV on Mo)", "starting_structure": "a calculated one from the Alexandria database"}, "values": {"electron_mass_mₑ": 1.4, "electron_masses_by_direction_mₑ": {"along b": 0.81, "at 27° from the normal to the ab plane": 1.0, "at 3° from [10−1]": "over 50"}, "electron_density_of_states_mass_mₑ": 3.8, "effective_density_of_conduction_states_at_300_K_per_cm3": 1.8e+20, "distance_to_the_next_conduction_band_of_its_spin_eV": 0.44, "hole_mass_mₑ": 10, "hole_masses_by_direction_mₑ": {"along b": 3.9, "at 12° from [10−1]": 34, "at 18° from [101]": "over 50"}, "hole_density_of_states_mass_mₑ": 15, "effective_density_of_valence_states_at_300_K_per_cm3": 1.5e+21, "distance_to_the_next_valence_band_of_its_spin_eV": 1.57}, "ground_state": {"method": "r²SCAN+U", "program": "dft", "energy_above_hull_meV_per_atom": 7, "magnetic_order": "antiferromagnetic"}, "notes_on_the_results": {"notes": ["Electrons: 0.81 mₑ along b, 1.03 at 27° from the normal to the ab plane and 230 at 3° from [10−1], with a harmonic mean of 1.36. Their density-of-states mass, with all bands and valleys, is 3.77 mₑ. At the edge's own wavevector, the next band of its spin lies 0.74 eV higher. Among the states within 0.1 eV of the edge, that vertical distance falls to about 0.44 eV.", "Holes: 3.91 mₑ along b, 33.5 at 12° from [10−1] and 150 at 18° from [101], with a harmonic mean of 10.3. Their density-of-states mass, with all bands and valleys, is 15.3 mₑ. At the edge's own wavevector, the next band of its spin lies 1.73 eV lower. Among the states within 0.1 eV of the edge, that vertical distance falls to about 1.57 eV.", "The magnetic cell is twice as large as the crystal's primitive cell. That folds the bands, so the next band can be the same one, brought from another wavevector.", "The remaining notes are on the crystal's structure and ground state.", "Against the structure on which the magnetic orders were first compared, the lowest one's relaxation strains the crystal by up to 2.1% and shifts atoms by up to 0.06 Å."], "on_the_method": {"known_error": "We have no test on magnets or on bands as narrow as its holes', whose masses depend strongly on the functional and the U, and whose real carriers often hop as small polarons."}}, "run_times": {"this_property": ["r²SCAN+U single point with band energies, 6 runs (22 atoms, 210 k-points, spin-polarised): from 17 s (bands at 2 k-points) to 57 s (bands at 141 k-points) on 16 vCPUs, summing to 3.4 min.", "BoltzTraP2, band interpolation and Boltzmann transport (22 atoms, 6 bands, 659 irreducible k-points): 10 s on 4 vCPUs (Intel Xeon).", "Together these used 55 vCPU-minutes."]}}